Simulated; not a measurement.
{"formula": "CrMn4Ga", "space_group": "C2/m", "property": "magnetic ground state among collinear orders", "method": {"name": "r²SCAN", "program": "dft", "known_error": "On metals of V to Ni other than oxides and halides in our tests, it told rightly whether a magnet has a net moment or is an antiferromagnet in 82 of 96, made strong magnets' net moments 14% too large on average, and gave moments to 13 of 22 that have no magnetic order. Its competing phases and elements may have used any of our builds. Put on one zero, their energies agreed within 0.13 meV per atom in nine of ten, but about one magnetic run in fifty ended in another state."}, "notes": ["The moments are spins alone, and a site's is that within a sphere whose radius is about 0.4 of its atom's shortest bond.", "A label such as Mn1 counts that element's sites, in the structure's order.", "r²SCAN puts the magnetic metals Cr, Fe and Co too low in energy beside many of their compounds, so one that has been made can seem unstable, most of all where that element is among its competing phases.", "Plain r²SCAN's moments in the antiferromagnetic metals that we tested were about right where the measured ones are large, but 1 to 2 μB too high where those are about 2 μB or less. Plain r²SCAN also gives moments, small or large, to many metals that have no magnetic order.", "r²SCAN's large moments on Mn made several metals' volumes over 5% too large in our tests."], "caution": "Some of these results are doubtful; see the notes after them.", "values": {"magnetic_order": "antiferromagnetic", "kind_of_order_is_decided_in_this_method": true, "net_moment_μB_per_formula_unit": 0.0, "site_moments_μB": {"Cr": [3.16, -3.16], "Mn1": [3.69, -3.69], "Mn2": [3.75, -3.75], "Ga": [0.07, -0.07]}, "list_of_orders": [{"order": "the ground state's order (spins opposed in all of the Mn1–Mn1 pairs at 2.61 Å, all of the Cr–Mn1 pairs at 2.65 Å, all of the Mn1–Mn2 pairs at 2.66 Å and all of the Mn2–Mn2 pairs at 2.68 Å)", "energy_meV_per_magnetic_atom": -415}, {"order": "spins opposed in all of the Mn1–Mn1 pairs at 2.61 Å, all of the Cr–Mn1 pairs at 2.65 Å, all of the Mn1–Mn2 pairs at 2.66 Å and none of the Mn2–Mn2 pairs at 2.68 Å", "energy_meV_per_magnetic_atom": -352}, {"order": "Cr opposed to Mn (spins opposed in none of the Mn1–Mn1 pairs at 2.61 Å, all of the Cr–Mn1 pairs at 2.65 Å, none of the Mn1–Mn2 pairs at 2.66 Å and none of the Mn2–Mn2 pairs at 2.68 Å)", "energy_meV_per_magnetic_atom": -327}, {"order": "parallel spins", "energy_meV_per_magnetic_atom": 0}]}, "structure": {"cell": {"a": 9.655, "b": 3.131, "c": 6.098, "beta": 108.49}, "sites": [["Cr", "2a", 0, 0, 0], ["Mn", "4i", 0.3322, 0, 0.1606], ["Mn", "4i", 0.3315, 0, 0.6701], ["Ga", "2c", 0, 0, 0.5]], "relaxed_in": "r²SCAN", "starting_structure": "a calculated one from the Alexandria database"}, "ground_state": {"method": "r²SCAN", "program": "dft", "energy_above_hull_meV_per_atom": 34}, "notes_on_the_results": {"notes": ["By their coarse meshes of k-points, the list's energies can be several meV off.", "Spins are opposed in all of the Mn1–Mn1 pairs at 2.61 Å and in all of the Cr–Mn1 pairs at 2.65 Å. The spins form alternating (010) layers, 1.6 Å apart.", "This is the lowest state found from 44 collinear starts. The list's distances and energies, per Cr or Mn atom, are from rougher runs with fewer k-points, on one structure close to the final one. With the two compared states relaxed and with the full k-points, this state lies 49 meV per Cr or Mn atom below the state that parallel spins led to. Some spins of a parallel start turned over by themselves, so there is no relaxed parallel state to compare with. The list leaves out further states, from −323 up."]}}